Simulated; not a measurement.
{"formula": "LaPdSb3", "space_group": "Pbcm", "property": "relaxed structure and formation energy", "method": {"name": "r²SCAN+rVV10", "program": "dft"}, "notes": ["A learned potential took the relaxation's first steps, and DFT finished it. No distortion of lower symmetry was looked for, except any that an order of spins or orbitals brings, so the crystal may be unstable against one.", "The values with spin–orbit coupling rest on a further run, with no atom moved. All the others leave it out.", "The hull is built from a list of measured and predicted phases of these elements, in the same method. Most of those were relaxed by a learned potential and then loosely by DFT, which in a few left the potential's cell as it was.", "In our tests the cohesive energies of 22 transition metals missed by 0.4 eV per atom on average, and a compound carries its elements' errors in proportion.", "The states at the Fermi level are averaged over about 0.1 eV.", "A label such as La1 counts that element's sites, in the structure's order.", "The formation energy is relative to double hcp La, fcc Pd (ferromagnetic in r²SCAN+rVV10, unlike the real metal; the moments lower that metal by about 10 meV per Pd atom) and rhombohedral Sb.", "Our list of phases has no other structure of this formula, so none was compared."], "structure": {"cell": {"a": 13.048, "b": 6.363, "c": 12.541}, "sites": [["La", "4c", 0.1984, 0.25, 0], ["La", "4d", 0.1913, 0.7255, 0.25], ["Pd", "8e", 0.4, 0.5494, 0.6342], ["Sb", "4c", 0.4735, 0.25, 0], ["Sb", "4c", 0.7322, 0.25, 0], ["Sb", "4d", 0.2786, 0.2355, 0.25], ["Sb", "4d", 0.4372, 0.5783, 0.25], ["Sb", "8e", 0.0028, 0.5116, 0.622]], "relaxed_in": "r²SCAN+rVV10", "before_relaxation": {"source": "a measured one from the Crystallography Open Database", "space_group": "Pbcm", "cell": {"a": 12.921, "b": 6.345, "c": 12.503}, "sites": [["La", "4c", 0.1991, 0.25, 0], ["La", "4d", 0.1918, 0.7254, 0.25], ["Pd", "8e", 0.3981, 0.547, 0.6342], ["Sb", "4c", 0.4748, 0.25, 0], ["Sb", "4c", 0.7329, 0.25, 0], ["Sb", "4d", 0.277, 0.2365, 0.25], ["Sb", "4d", 0.4381, 0.5781, 0.25], ["Sb", "8e", 0.0031, 0.5127, 0.6219]]}}, "values": {"formation_energy_eV_per_atom": -0.83, "energy_above_hull_meV_per_atom": 0, "cohesive_energy_eV_per_atom": 4.24, "band_gap_eV": 0.0, "states_at_fermi_level_per_eV_per_atom": 0.24, "unenhanced_sommerfeld_coefficient_mJ_per_K2_per_mol_of_atoms": 0.56, "density_g_per_cm3": 7.79, "volume_Å3_per_atom": 26.03, "magnetic_order": "none", "formation_energy_with_spin_orbit_eV_per_atom": -0.83, "band_gap_with_spin_orbit_eV": 0.0, "states_at_fermi_level_with_spin_orbit_per_eV_per_atom": 0.24, "dimensions_of_bonding": 3, "is_polar": false, "nearest_neighbours_Å": {"Pd–Sb": 2.68, "Sb–Sb": 3.01, "La–Sb": 3.29}, "neighbours": {"La1": "9 Sb at 3.31 to 3.59 Å and 2 Pd at 3.66 Å", "La2": "9 Sb at 3.29 to 3.44 Å and 2 Pd at 3.40 Å", "Pd": "6 Sb at 2.68 to 2.82 Å, 1 Pd at 2.91 Å and 2 La at 3.40 and 3.66 Å", "Sb1": "4 Pd (2 at 2.68 and 2 at 2.72 Å), 5 Sb (2 at 3.26, 1 at 3.38 and 2 at 3.52 Å) and 1 La at 3.59 Å", "Sb2": "2 Pd at 2.73 Å (102° apart) and 4 La (2 at 3.29 and 2 at 3.31 Å)", "Sb3": "2 Pd at 2.81 Å, 1 Sb at 3.01 Å and 4 La (2 at 3.31, 1 at 3.32 and 1 at 3.44 Å)", "Sb4": "4 Pd (2 at 2.70 and 2 at 2.82 Å), 1 Sb at 3.01 Å and 1 La at 3.34 Å", "Sb5": "4 Sb (1 at 3.06, 2 at 3.18 and 1 at 3.21 Å) and 4 La at 3.36 to 3.41 Å"}, "lowest_mixture_of_other_formulas": [{"formula": "PdSb2", "space_group": "Pa-3", "share_of_atoms": 0.6, "formation_energy_eV_per_atom": -0.353, "structure_is_from": "the Materials Project"}, {"formula": "LaSb", "space_group": "Fm-3m", "share_of_atoms": 0.4, "formation_energy_eV_per_atom": -1.52, "structure_is_from": "the Materials Project"}], "energy_above_that_mixture_meV_per_atom": -11}, "measured": ["Measured at 298 K: a = 12.921 Å, b = 6.345 Å and c = 12.503 Å (Thomas et al., Acta Crystallographica E, 2006; COD 2208501). The relaxed volume is 1.6% larger. In the measured cell, the relaxed fractional coordinates put every atom within 0.03 Å of its measured place.", "Measured: volume 25.63 Å³/atom (298 K, diffraction)."], "notes_on_the_results": {"notes": ["The relaxed crystal is itself among the listed phases, one from the Materials Project, and the Materials Project or the COD lists a sample in its space group.", "No lower state came from starting with parallel or opposed spins."], "on_the_method": {"known_error": "On compounds with a large volume per atom in our tests, it missed measured formation enthalpies by 0.06 eV per atom and volumes by 1.7% on average. Its competing phases and elements may have used any of our builds. Put on one zero, their energies agreed within 0.13 meV per atom in nine of ten, but about one magnetic run in fifty ended in another state."}}, "run_times": {"relaxation_and_ground_state": ["The learned potential PET-MAD, first guess at the structure, which DFT may not use (40 atoms): 15 s on 4 vCPUs (AMD EPYC).", "r²SCAN+rVV10 single point, 12 runs: from 14 s (40 atoms, 32 k-points, light settings) to 90 s (80 atoms, 16 k-points, spin-polarised, light settings) on 16 vCPUs (AMD EPYC), summing to 8.3 min.", "r²SCAN+rVV10 relaxation, 2 runs (40 atoms): 42 s (40 k-points, 6 steps) and 82 s (90 k-points, 5 steps) on 16 vCPUs (AMD EPYC).", "r²SCAN+rVV10 single point with band energies (40 atoms, 54 k-points, bands at 74 k-points): 92 s on 16 vCPUs (AMD EPYC).", "r²SCAN+rVV10 single point with density of states (40 atoms, 45 k-points, 360-point k-mesh for the density of states): 73 s on 16 vCPUs (AMD EPYC).", "r²SCAN+rVV10+SOC single point with density of states (40 atoms, 45 k-points, 360-point k-mesh for the density of states): 5.5 min on 16 vCPUs (AMD EPYC).", "Together these used 5.0 vCPU-hours."]}}